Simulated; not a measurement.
{"property": "adsorption energy", "adsorbate": "CH2F2", "adsorbate_name": "difluoromethane", "adsorbate_formula": "CH2F2", "surface": "bare monoclinic ZrO₂(-111)", "series": ["Adsorption of the fluoromethanes on bare monoclinic ZrO₂(-111), changing the number of F", "Adsorption of compounds of C on bare monoclinic ZrO₂(-111), changing the ligands", "Adsorption of CH2F2 on bare oxides, changing the oxide"], "definition": "The energy of the slab with one adsorbate, less those of the relaxed clean slab and the free adsorbate, so that a negative one means binding. It has no zero-point, thermal or spin–orbit term.", "method": "Plane-wave PAW DFT, with a dipole correction and Gaussian smearing of 0.01 eV, extrapolated to none. r²SCAN+rVV10 relaxed the slabs at a cutoff of 570 eV with the Γ point. rev-vdW-DF2, RPBE-D3, HSE06-D3 and ωB97M-V are self-consistent single points on those structures, at 510 eV (570 for ωB97M-V). D3 is the dftd3 library's, with zero damping for RPBE and Becke–Johnson damping for HSE06. The free adsorbate is in a box, at Γ. The DFT code's cutoffs are the middle of a smooth edge, and its single points have its search for lower electronic states. The slab's runs have no spin, and that with the adsorbate was tested for a magnetic state.", "slab": "The slab was cut from the bulk crystal, with 3 trilayers, of which the lowest is held. Its back is bare and relaxed. Its cell has 72 O and 36 Zr, and one adsorbate on one side, which is 0.75 per nm².", "search": "The learned potential PET-MAD with D3 proposed poses from 80 starts and 48 further moves. DFT took a few steps in 10 trials, and went on to relax 4. The search was for the whole molecule, and didn't look for its reactions, whose products may lie much lower. Starts were put in contact, so a barrier may lie between the gas and a structure here.", "known_errors": "Against 25 measured energies of small molecules on bare MgO, TiO₂ and ZnO, r²SCAN+rVV10 passed our check. It missed them by 0.12 eV on average (20% of their mean), always binding too strongly, and changes between like cases by 0.08 eV (23%). The other methods' errors in the energies were 9% in rev-vdW-DF2, 17% in RPBE-D3, 24% in HSE06-D3 and 19% in ωB97M-V. None of those adsorbates had F, so this case counts as unchecked. In 76 adsorptions of molecules on silicon and, less often, its oxide and nitride, mostly weak ones, the mean differences from our values corrected to CCSD(T) were 8% (0.05 eV) for r²SCAN+rVV10, 10% for rev-vdW-DF2, 12% for ωB97M-V, 15% for RPBE-D3 and 17% for HSE06-D3. In 70 random cases, two searches that were at least as thorough as this one differed by over 0.05 eV in five (by up to 1.2 eV, or about 50%), and in a sixth only one of them found a minimum with the molecule whole. So a lower structure is missed in a few per cent or more. In 25 cases, 1.3 to 2 times the area moved the energy by 0.02 eV on average (1%), and 0.19 at most. In 27 cases on nine crystalline faces, a slab half as thick again moved it by 0.01 eV on average (1%) and 0.08 at most, but on rutile TiO₂(110) the thickness moved it by up to 0.3 eV (12%).", "adsorption_energy_eV": {"r²SCAN+rVV10": -0.84, "rev-vdW-DF2": -0.64, "RPBE-D3": -0.44, "HSE06-D3": -0.68, "ωB97M-V": -0.85}, "agreement": "The 5 functionals agree on the sign. They span 0.41 eV, or 49% of r²SCAN+rVV10's value.", "log10_of_the_desorption_rate_per_s": {"about": "Only an estimate, which takes the binding energy for the barrier. Its prefactor of 1e16 per second is assumed, and could be off by two or three powers of ten. Each 0.1 eV of error in the energy is about another, and r²SCAN+rVV10 mostly binds too strongly, so the true rate is probably higher, and may lie outside the range. A reaction may come first.", "150 °C": {"r²SCAN+rVV10": 6, "range_over_the_functionals": [6, 11]}, "300 °C": {"r²SCAN+rVV10": 9, "range_over_the_functionals": [9, 12]}}, "in_r²SCAN+rVV10": {"geometry": {"about": "A bond here is a distance within 0.4 Å of the sum of two covalent radii, or 0.3 Å with H.", "binding": "2 of its F are each bonded to 1 Zr of the surface.", "bonds_to_the_surface": {"adsorbate F (which had bonds to 1 C) to surface Zr (which had bonds to 6 O)": {"ang": [2.51, 2.62], "bond_index_ICOBI": [0.13, 0.11]}}, "height_of_its_lowest_F_over_the_outermost_O_ang": 1.12, "its_most_changed_bonds_free_and_adsorbed_ang": {"C–F": [[1.36, 1.386], [1.359, 1.383]], "C–H": [[1.092, 1.087], [1.092, 1.092]]}, "largest_move_in_the_slab_but_for_H_ang": {"O": 0.13}, "shortest_distance_to_its_periodic_images_ang": 9.8}, "parts_of_the_energy_eV": {"straining_the_slab": 0.09, "straining_the_adsorbate": 0.03, "joining_the_two_in_those_shapes": -0.96}, "rVV10's_term_within_the_whole_eV": -0.24, "bader_charges_e": {"net_on_the_adsorbate's_atoms": -0.02, "at_its_closest_bonds_before_and_after": {"adsorbate F (which had bonds to 1 C)": [-0.67, -0.69], "surface Zr (which had bonds to 6 O)": [2.65, 2.67]}}, "dipole_of_the_free_adsorbate_debye": 1.88, "shift_of_the_vacuum_level_on_adsorption_eV": -0.53, "vibrations": {"about": "Harmonic and unscaled. The slab is fixed but for atoms bonded to the adsorbate (unless 6.5 or more times as heavy as their partner), so some modes are partly the slab's. The zero-point change is with all of it fixed. The adsorbed list has only modes with over 12% of their kinetic energy on the adsorbate. Modes against the surface are rough, and those under 100 cm⁻¹ aren't listed.", "free_per_cm": [3103, 3029, 1525, 1446, 1267, 1182, 1109, 1067, 528], "adsorbed_per_cm": [3157, 3032, 1515, 1463, 1284, 1178, 1045, 958, 509, 242, 232, 178, 140, 111], "change_of_zero_point_energy_on_adsorption_eV": 0.04}, "other_relaxed_structures": [{"binding": "2 of its F are each bonded to 1 Zr of the surface.", "closest_bonds": ["adsorbate F (which had bonds to 1 C) to surface Zr (which had bonds to 6 O), 2.56 Å", "adsorbate F (which had bonds to 1 C) to surface Zr (which had bonds to 6 O), 2.56 Å"], "energy_from_the_same_zero_eV": -0.73}], "structure": {"about": "In Å, from the slab's nearest atom, with z along the outward normal.", "cell_ang": [[11.97, 0.0, 0.0], [-4.981, 11.115, 0.0], [0.0, 0.0, 26.0]], "adsorbate": ["C -0.14 -2.68 1.65", "H -0.09 -2.78 2.74", "H 0.02 -1.68 1.24", "F -1.39 -3.12 1.26", "F 0.79 -3.56 1.12"], "nearest_atoms_of_the_slab": ["O 0.00 0.00 0.00", "Zr -2.16 -3.04 -1.13", "O -0.14 -2.44 -1.25", "Zr 1.03 -4.26 -1.40", "O -0.91 -4.81 -1.01", "O 2.93 -4.69 -0.55", "O -3.35 -4.60 -0.44", "Zr 1.11 -0.79 -1.47", "O -2.75 -0.94 -0.52", "O 2.97 -0.87 -0.44", "O 2.25 -2.69 -2.13", "Zr -1.52 0.93 -0.90"]}}, "orbital_levels_from_the_vacuum_eV": {"about": "A thin slab's edges differ from a thick crystal's, and may be those of either face. An empty level within 1.2 eV of the vacuum is left out.", "r²SCAN+rVV10": {"clean_slab_over_the_whole_zone": {"highest_filled": -6.85, "lowest_empty": -2.74}, "free_adsorbate": {"highest_filled": -8.54}, "with_the_adsorbate_on_the_mesh": {"highest_filled": -6.35, "lowest_empty": -2.19, "shares_of_those_on_the_adsorbate": [0.0, 0.0]}}, "HSE06": {"clean_slab_over_the_whole_zone": {"highest_filled": -7.54, "lowest_empty": -2.34}, "free_adsorbate": {"highest_filled": -9.6}, "with_the_adsorbate_on_the_mesh": {"highest_filled": -7.04, "lowest_empty": -1.79, "shares_of_those_on_the_adsorbate": [0.0, 0.0]}}}, "runs_below": "They are those on the slab with its adsorbate, and any that ran out of memory. The references' had like inputs, and are left out with their warnings. The first steps were stopped after six on purpose, which the DFT code can call a failure.", "run_times": ["search for poses with the learned potential PET-MAD-S 1.6.0 and D3 (113 atoms): 1,123 s on 16 vCPUs (Intel Xeon).", "r²SCAN+rVV10 first steps from several poses in the DFT code, 3 runs (113 atoms): 289 to 1,083 s each on 8 vCPUs (AMD EPYC, Intel Xeon).", "r²SCAN+rVV10 relaxation, 4 runs (113 atoms): 39 to 281 s each on 8 vCPUs (AMD EPYC, Intel Xeon).", "r²SCAN+rVV10 forces at displaced structures, for vibrations, in the DFT code (113 atoms): 3,041 s on 8 vCPUs (Intel Xeon).", "r²SCAN+rVV10 single point, 2 runs (113 atoms): 165 to 589 s each on 8 vCPUs (AMD EPYC, Intel Xeon).", "rev-vdW-DF2 and RPBE single points (113 atoms): 90 s on 8 vCPUs (Intel Xeon).", "HSE06 single point (113 atoms): 909 s on 8 vCPUs (Intel Xeon).", "run in the DFT code that needed more memory: 777 s on 8 vCPUs (AMD EPYC).", "ωB97M-V single point (113 atoms): 1,256 s on 16 vCPUs (AMD EPYC)."]}